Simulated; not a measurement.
{"subject": "Diffusion of one Rh adatom on bare β-Si₃N₄(0001)", "series": ["Adatoms on bare β-Si₃N₄(0001), in which the adatom changes", "Rh adatoms on bare faces of compounds and semiconductors, in which the substrate changes"], "substrate": "The cell has H₁₈N₆₀Si₄₅ and one adatom, in 13.16 × 13.16 Å at 120°, and is 22.8 Å high. The slab was cut from the bulk crystal, with five atomic planes. Its lowest layers are held at the bulk's places, and their cut bonds are capped with H. Its top was annealed with the learned potential PET-MAD-S 1.6, and r²SCAN+rVV10 then chose among several forms. Its lattice constants are r²SCAN+rVV10's. This is the cleaved face, whose threefold Si and twofold N atoms have states in the gap. The crystal's own narrow channels run straight through the slab, to its held back. So a structure in which the slab's atoms have moved far can count some of that gain as binding. The clean slab was relaxed in each semilocal method, also from one random shake, which found nothing lower by over 0.02 eV.", "method": {"r²SCAN+rVV10": "Plane-wave PAW in the DFT code, with a cutoff of 510 eV (the middle of a smooth one), 2 × 2 k-points centred on Γ, Gaussian smearing of 0.01 eV extrapolated to zero, and a dipole correction. Spin is collinear, with a free moment. Each site and saddle is converged to 0.03 eV/Å on DFT's own forces, and each saddle's DFT curvature along its path is negative or nearly zero, unless a doubt says otherwise. Forces had an SCF tolerance of 1e-6 eV an atom, which is looser than the default. Each energy had the default, and the program's search for lower electronic states.", "rev-vdW-DF2": "Converged in the same way in the same cell, with a cutoff of 510 eV. Its points began at r²SCAN+rVV10's, and it had no search of its own for other sites or paths.", "PBEsol": "Converged in the same way in the same cell, with a cutoff of 510 eV. Its points began at r²SCAN+rVV10's, and it had no search of its own for other sites or paths.", "HSE06+D3(BJ)": "Single points on r²SCAN+rVV10's structures, at 510 eV, with the search for lower electronic states. D3 has its published weights, under which its coefficients can jump along a path, so the barriers are HSE06's without it. Only each route's highest saddle was repeated.", "search": "The learned potential PET-MAD-S v1.6.0, corrected to this case's 38 r²SCAN+rVV10 points, proposed the structures. From 17 unlike places it found 3 sites and traced 3 paths between sites. Exchange with the surface's atoms isn't covered. Every energy here is DFT's, but which sites a saddle joins, and the stability of each point in other directions, rest on that corrected potential. Routes that stop at a minimum beneath the surface weren't sought.", "left_out": "The energies have no zero-point or thermal part, and no spin–orbit coupling. The cell is neutral, and the surface has no defects but those named."}, "known_errors": ["Against 87 measured barriers on flat faces, mostly of metals, r²SCAN+rVV10's median error is 26% (0.08 eV), more often too high than too low, which misses our mark of 20%. Between cases that share an adatom or a substrate and differ by over 0.1 eV, it has the right order in 169 of 186 pairs, with a mean error of 47% of the mean difference. The measurements have errors too, and those of different laboratories sometimes differ severalfold. Only 9 of them aren't on metals (Ge(001), Si(001), TiO2(110), graphene), and there the median error is 31% (0.09 eV), or 26% in PBEsol.", "Against 26 measured adsorption energies of metal atoms, nearly all on metals, r²SCAN+rVV10's median error is 26% (0.53 eV; always guessing the measured median gives 15%), and it binds too strongly in 21. That misses our mark of 10%.", "A harder search from other starts, begun on another potential, was made for 19 random cases of this sort (4 slower ones, on the less symmetric faces above all, had not ended, and may do worse). It changed 1 of 18 barriers by over 0.03 eV (+0.12 eV), and 3 more had a value in only one of the searches. Rearranged structures are only met by chance, and it met one over 0.1 eV below the usual search's lowest in 4 of those cases. In one its lowest site was 0.1 eV (3%) lower.", "Thicker or wider slabs of this sort weren't tried with an adatom."], "meanings": "An adsorption energy is from the clean slab and the free atom, and is negative where the atom binds. A barrier for hopping is the highest saddle on the lowest route that was found from the adatom's lowest site to a copy of it, less that site's energy. A structure counts as rearranged, and not as a site, if an atom of the slab has left its place, or if the adatom lies over 2 Å below where it would touch the slab from above (by covalent radii).", "energies_eV": {"barrier for hopping, in the easiest direction": {"r²SCAN+rVV10": 2.094, "rev-vdW-DF2": 2.172, "PBEsol": 2.365, "HSE06": 1.936}, "adsorption energy": {"r²SCAN+rVV10": -5.043, "rev-vdW-DF2": -5.333, "PBEsol": -5.882, "HSE06+D3(BJ)": -4.616}}, "agreement_between_methods": ["The barrier for hopping spans 0.429 eV among these 4 methods, or 20% of their mean size.", "The adsorption energy spans 1.266 eV among these 4 methods, or 24% of their mean size.", "They agree on the sign of each energy that more than one of them gives."], "rates_per_second": {"about": "At 25, 100, 250 and 400 °C, for crossing one copy of that saddle from the site that its barrier counts from, by transition-state theory with no tunnelling or recrossing. Every method takes r²SCAN+rVV10's prefactors, which treat the adatom alone, on a held slab, as a quantum harmonic oscillator. The prefactors haven't been checked against measurements, and an error of 0.1 eV in a barrier changes a rate 49-fold at 25 °C and 5.6-fold at 400 °C.", "hopping, in the easiest direction": {"prefactor": "6.4e12, 6.3e12, 6.2e12, 6.1e12 (from vibrations of 3.5, 4.0 and 6.5 THz at the site, and 3.2 and 4.7 THz across the saddle)", "r²SCAN+rVV10": "2.6e-23, 3.3e-16, 4.2e-8, 1.3e-3", "rev-vdW-DF2": "1.2e-24, 2.9e-17, 7.4e-9, 3.4e-4", "PBEsol": "6.7e-28, 7.2e-20, 1.0e-10, 1.2e-5", "HSE06": "1.2e-20, 4.5e-14, 1.4e-6, 2.0e-2", "fastest_over_slowest": "1.8e7, 6.2e5, 1.4e4, 1.6e3"}}, "routes_in_r²SCAN+rVV10": {"barrier for hopping, in the easiest direction": "Routes of this height span the whole plane. On the corrected potential one of them has 4 moves, of 2.9, 2.8, 2.9 and 0.6 Å, and advances by (6.6, -3.8) Å."}, "sites_and_saddles_in_r²SCAN+rVV10": {"lowest site": {"nearest_neighbours_A": "1 N at 2.05, 1 N at 2.32, 1 Si at 2.40, 1 Si at 2.43", "height_over_the_clean_slab's_outermost_atom_A": 0.3, "most_displaced_atom_of_the_slab": "Si, by 0.36 Å", "adatom's_Bader_charge_e": 0.24, "adatom's_Hirshfeld_moment_muB": 0.88, "cell's_moment_muB": 1.0, "highest_filled_and_lowest_empty_level_at_the_sampled_k_points_from_the_vacuum_eV": {"r²SCAN+rVV10": [-5.86, -4.63], "HSE06+D3(BJ)": [-6.4, -3.93]}, "atoms_around_the_adatom_A": "Rh 0.00 0.00 0.00; N -0.17 1.95 -0.62; N -1.55 -1.64 -0.55; Si 1.49 1.79 -0.58; Si -2.34 -0.18 -0.61; N 2.04 -1.22 -0.53; N -2.18 0.73 -2.07; Si -1.12 2.09 -2.02; Si 1.43 -2.70 -0.79; N 2.15 1.11 -2.03; Si 2.76 -0.51 -1.94; Si -1.36 -2.57 -1.95; N 0.36 -2.89 -2.06; N -0.11 2.04 -3.46; N 2.26 3.39 -0.28; N -4.13 -0.33 -0.29"}, "saddle of the hop": {"energy_over_the_lowest_site_eV": 2.094, "nearest_neighbours_A": "1 N at 2.17, 1 N at 2.31, 1 N at 2.61, 1 Si at 2.65, 1 N at 2.75, 1 Si at 2.96, 1 Si at 3.03", "height_over_the_clean_slab's_outermost_atom_A": 0.58, "most_displaced_atom_of_the_slab": "Si, by 0.37 Å", "adatom's_Bader_charge_e": 0.52, "adatom's_Hirshfeld_moment_muB": 1.61, "cell's_moment_muB": 1.0, "highest_filled_and_lowest_empty_level_at_the_sampled_k_points_from_the_vacuum_eV": {"r²SCAN+rVV10": [-5.0, -3.72], "HSE06+D3(BJ)": [-5.17, -3.34]}, "adatom's_rough_share_of_the_motion_along_the_path": 0.92, "atoms_around_the_adatom_A": "Rh 0.00 0.00 0.00; N -1.84 -0.79 -0.82; N 0.40 0.12 -2.27; N 0.60 2.42 -0.78; Si -1.35 -0.04 -2.27; N 2.35 -1.17 -0.82; Si 1.43 -1.29 -2.25; Si 1.12 1.71 -2.24; N -1.96 1.58 -2.32; N 0.37 -2.63 -2.30; Si -2.59 -2.23 -1.02; Si 0.05 -3.50 -0.79; Si -2.63 2.42 -1.00; N 2.84 1.48 -2.29; Si -0.13 3.85 -1.02; N -1.77 -3.64 -0.57"}, "other site 1": {"energy_over_the_lowest_site_eV": 0.346, "nearest_neighbours_A": "1 N at 2.16, 1 N at 2.26, 1 Si at 2.26", "height_over_the_clean_slab's_outermost_atom_A": 0.82, "most_displaced_atom_of_the_slab": "Si, by 0.37 Å", "adatom's_Bader_charge_e": -0.01, "adatom's_Hirshfeld_moment_muB": 0.95, "cell's_moment_muB": 1.0, "highest_filled_and_lowest_empty_level_at_the_sampled_k_points_from_the_vacuum_eV": {"r²SCAN+rVV10": [-5.58, -3.79]}, "atoms_around_the_adatom_A": "Rh 0.00 0.00 0.00; N -0.80 -1.74 -1.01; N 1.45 1.41 -1.01; Si -1.58 1.24 -1.05; Si -0.34 -0.99 -2.52; N -1.02 0.57 -2.60; N 1.39 -0.89 -2.54; N -0.86 2.93 -0.81; Si 0.77 2.88 -1.27; Si 2.06 0.69 -2.46; N -3.21 1.43 -1.04; Si -1.60 -3.13 -1.25; Si 2.42 -2.27 -2.46; N 3.33 -2.26 -1.04"}}, "clean_surface": {"band_edges_on_a_Γ_centred_3x3_mesh_from_the_vacuum_eV": {"r²SCAN+rVV10": [-6.19, -3.34], "HSE06+D3(BJ)": [-6.75, -3.02]}, "the_same_at_the_k_points_of_the_adatom's_runs,_which_can_miss_the_edges": {"r²SCAN+rVV10": [-6.19, -3.35], "HSE06+D3(BJ)": [-6.75, -3.03]}}, "free_atom": {"moment_muB": {"r²SCAN+rVV10": 3.0, "rev-vdW-DF2": 3.0, "PBEsol": 3.0, "HSE06+D3(BJ)": 3.0}}, "run_times": ["r²SCAN+rVV10 relaxation of a clean slab (123 atoms): 97 s on 16 vCPUs (AMD EPYC).", "search for sites and paths on the learned potential PET-MAD-S v1.6.0 (124 atoms): 544 s on 16 vCPUs (AMD EPYC).", "r²SCAN+rVV10 single points that steer the search in the DFT code, 8 runs (124 atoms): 158 to 471 s each on 16 vCPUs (AMD EPYC, Intel Xeon).", "search for sites and paths on the learned potential PET-MAD-S v1.6.0, corrected to the DFT points so far, 3 runs (124 atoms): 534 to 1,916 s each on 16 vCPUs (AMD EPYC, Intel Xeon).", "r²SCAN+rVV10 points that settle a minimum, and its search for lower states, in the DFT code, 2 runs (124 atoms): 470 to 838 s each on 16 vCPUs (AMD EPYC, AMD EPYC 9755).", "r²SCAN+rVV10 points that settle a saddle, and its search for lower states, in the DFT code (124 atoms): 1,898 s on 16 vCPUs (AMD EPYC 9R45).", "r²SCAN+rVV10 single point of a clean slab, with the search for lower states, in the DFT code (123 atoms): 93 s on 16 vCPUs (AMD EPYC).", "r²SCAN+rVV10 states of a free atom in the DFT code (1 atoms): 51 s on 8 vCPUs (AMD EPYC).", "r²SCAN+rVV10 single point of a clean slab, for its band edges, in the DFT code (123 atoms): 9 s on one H200.", "r²SCAN+rVV10 single points for the adatom's vibrations in the DFT code, 2 runs (124 atoms): 270 to 557 s each on 16 vCPUs (AMD EPYC, Intel Xeon).", "rev-vdW-DF2 relaxation of a clean slab, 2 runs (123 atoms): 43 to 146 s each on 16 vCPUs (AMD EPYC).", "rev-vdW-DF2 single point of a clean slab, with the search for lower states, in the DFT code (123 atoms): 86 s on 16 vCPUs (AMD EPYC).", "rev-vdW-DF2 states of a free atom in the DFT code (1 atoms): 38 s on 8 vCPUs (AMD EPYC).", "rev-vdW-DF2 points that settle a minimum, and its search for lower states, in the DFT code (124 atoms): 632 s on 16 vCPUs (AMD EPYC 9755).", "rev-vdW-DF2 points that settle a saddle, and its search for lower states, in the DFT code (124 atoms): 727 s on 16 vCPUs (AMD EPYC 9755).", "PBEsol relaxation of a clean slab, 2 runs (123 atoms): 29 to 96 s each on 16 vCPUs (AMD EPYC).", "PBEsol single point of a clean slab, with the search for lower states, in the DFT code (123 atoms): 79 s on 16 vCPUs (AMD EPYC).", "PBEsol states of a free atom in the DFT code (1 atoms): 18 s on 8 vCPUs (AMD EPYC).", "PBEsol points that settle a minimum, and its search for lower states, in the DFT code (124 atoms): 584 s on 16 vCPUs (AMD EPYC 9755).", "PBEsol points that settle a saddle, and its search for lower states, in the DFT code (124 atoms): 480 s on 16 vCPUs (Intel Xeon 6975P-C).", "HSE06+D3(BJ) single point of a clean slab, with the search for lower states, in the DFT code (123 atoms): 34 s on one H100.", "HSE06+D3(BJ) states of a free atom in the DFT code (1 atoms): 57 s on 8 vCPUs (AMD EPYC).", "HSE06+D3(BJ) single point of a clean slab, for its band edges, in the DFT code (123 atoms): 9 s on one H100.", "HSE06+D3(BJ) single points, with the search for lower states, in the DFT code (124 atoms): 3,075 s on 32 vCPUs (AMD EPYC 9755)."]}